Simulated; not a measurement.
{"formula": "NaCa2IO6", "space_group": "P2_1/c", "property": "Bader charges", "method": {"name": "r²SCAN, with Bader's analysis of the density", "program": "our DFT code", "known_error": "In our tests on over 100 crystals, our DFT code's and VASP's mean charges of an element differed by 0.01 e in the median, and by about 0.3 e at most, in perchlorates, where our DFT code's match a calculation with all the electrons."}, "notes": ["A Bader charge is not an oxidation state: in a salt it's usually smaller, and in an alloy it also counts how the atoms share the space.", "Our own script averages the atoms' charges, and gives any maximum of the density on a bond between two like atoms of a non-metal or metalloid to those atoms.", "The values leave out spin–orbit coupling.", "The remaining notes are on the crystal's structure and ground state.", "The gap in r²SCAN is typically 20 to 30% too narrow, by our tests."], "values": {"mean_charges_e": {"Na": 0.88, "Ca": 1.63, "I": 3.65, "O": -1.3}, "mean_basin_volumes_Å3": {"Na": 7.5, "Ca": 12.0, "I": 8.2, "O": 14.5}}, "structure": {"cell": {"a": 5.517, "b": 5.797, "c": 9.566, "beta": 124.07}, "sites": [["Na", "2a", 0, 0, 0], ["Ca", "4e", 0.2246, 0.0593, 0.7436], ["I", "2d", 0.5, 0, 0.5], ["O", "4e", 0.1769, 0.1749, 0.4543], ["O", "4e", 0.2636, 0.7333, 0.4276], ["O", "4e", 0.3933, 0.0565, 0.2789]], "relaxed_in": "r²SCAN", "starting_structure": "a calculated one from the Materials Project"}, "ground_state": {"method": "r²SCAN", "program": "our DFT code", "energy_above_hull_meV_per_atom": 0, "magnetic_order": "none"}, "run_times": {"this_property": ["Our DFT code, r²SCAN single point with Bader charges (20 atoms, 150 k-points): 13 s on 16 vCPUs (AMD EPYC)."]}}